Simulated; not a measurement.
{"material": "amorphous SiO₂/largely crystalline HfO₂ with an oxide layer of Mo, at 10.9×10¹⁴ cations/cm²", "family": "thinner and thicker dipole layers between amorphous silica and largely crystalline hafnia", "design": {"dopant": "Mo", "codopant": null, "share": 50, "cations": 12}, "added_cations_1e14_per_cm2": {"Mo": 10.88}, "method": "Learned potentials made this structure. NEP89 quenched the two films, and PET-MAD relaxed them, and then, with every mass set to 25 u, melted the middle of the stack at 5000 K, held it at 3200 K for 4.5 ps, cooled it to 1400 K in 9 ps and then to 100 K, and relaxed it. r²SCAN at 500 eV (PAW, Γ point, dipole correction) then relaxed it for up to 12 steps, towards 0.12 eV/Å. Atoms tagged 0 stayed where the potentials put them, and those tagged 2 moved as one body. The undoped stacks' and crystalline oxides' values were calculated beforehand in the DFT code, with the same PAW files. A threshold shift is the vacuum step of a blank, which is the same stack with a layer of HfO₂, less this stack's. The blank's layer has as many cations as this one. What HSE06 adds to the blank is taken from a blank with eight. No cell was tested for whether bonds still join the silica to the hafnia.", "check_against_measurements": "At this dose the method failed its check. With La, Al and Y, mean shifts from the blank were 0.37 V off, where predicting no shift gives 0.29, though the three came out in the measured order. From the stack with no layer, which wasn't the check's zero, they were 0.20 V off. The measured values were interpolated or scaled from other doses, and the other elements and quantities are unchecked at this one. No measured shift was compared for Mo.", "limits": "There is no silicon channel, gate metal or fixed charge, and the layer was put at the interface by hand. The potentials have no explicit long-range electrostatics. PET-MAD's energies favour large dipoles more than r²SCAN's do, so it probably exaggerates differences between layers. The slab's free faces can set its gap. The melt's height is fixed by an assumed volume for each oxide, which the added thickness mostly repeats.", "note": "This is one small glass. Its step scatters from glass to glass by 0.6 to 1.2 V, depending on the layer, so only the mean of many is a prediction. A state's shares are as the DFT code divides it among the atoms, and another division would give other shares.", "zero_of_the_shifts": "The blank only adds HfO₂ to HfO₂, which should shift nothing, yet its vacuum step lies 0.41 ± 0.05 V from that of the stack with no layer, for an unknown cause. So the zero of these shifts is unsure by about that much, and those from the blank were mostly more negative than the measured ones.", "threshold_shift_of_all_cells_V": {"mean": -0.455, "standard_error": 0.092, "cells": 126, "mean_from_the_stack_with_no_layer": -0.041}, "r2SCAN": {"vacuum_step_hafnia_less_silica_eV": -0.801, "slab_gap_eV": 1.883, "highest_filled_state_shares": {"O": 0.95, "Si": 0.0, "Hf": 0.05, "Mo": 0.0}, "lowest_empty_state_shares": {"O": 0.39, "Si": 0.0, "Hf": 0.0, "Mo": 0.61}, "threshold_shift_V": -0.913, "largest_force_left_eV_per_angstrom": 1.264, "dopants": {"Mo": {"effective_coordination_number": 3.94, "oxygen_bond_angstrom": 1.794, "share_of_its_oxygens_on_Si": 0.16, "share_of_its_oxygens_on_Hf": 0.23}}, "Si_O_Si_bridges": 45, "oxygens_on_one_Si": 7, "O_O_bonds": 0}, "structure_from_the_learned_potentials": {"cell_angstrom": [10.5, 10.5, 33.0], "elements": "O Si Si O O Si Si O O Si O O O O O O Si Si O O O O O Si O O O O O Si O O Si Si Si O O O O O Si O Si O O Si O Si O O O O O O Si Si Si O Si O Si O O O O O Si Si Si O O O O O O O Hf O O Hf Hf O Hf O Hf O O Hf O O O Hf O O Hf O Hf O O Hf O O O O Hf O O O Hf Hf O O O Hf O Hf O Hf O O O Hf O Hf O Hf O O O Hf O O Hf O O Hf O Hf O O O Hf O O O O Mo O O O Mo O O Mo Mo Mo O Mo O O Mo O O O O O O O O O O O Mo O O Mo O O O O Mo O O O O Mo Mo O O O O O", "tags": "011101101001001000001100111100000101100011010011010001100011010011011000122121121211212112122221111211222212211222212111211221121211122122112122111111111111111111111111111111111111111111111111", "positions_angstrom": [[3.617, 1.126, 7.424], [10.498, 0.735, 11.704], [8.309, 10.137, 13.603], [7.68, 0.692, 10.025], [2.63, 7.328, 5.597], [6.895, 5.865, 11.771], [3.901, 1.159, 11.23], [6.095, 4.151, 5.834], [6.91, 6.967, 12.949], [1.507, 3.139, 6.22], [9.418, 0.23, 6.051], [1.911, 8.354, 9.929], [2.141, 4.634, 5.981], [0.182, 6.115, 6.043], [6.146, 3.105, 10.213], [10.441, 2.784, 5.887], [6.279, 2.517, 6.024], [1.749, 6.162, 6.373], [7.219, 9.412, 6.902], [8.988, 1.961, 7.974], [4.622, 8.565, 13.619], [9.542, 6.023, 14.361], [2.459, 2.173, 5.323], [8.832, 9.543, 7.003], [6.355, 4.476, 12.422], [4.474, 8.45, 11.062], [10.479, 7.155, 11.075], [2.249, 8.061, 12.445], [9.32, 8.074, 6.607], [2.61, 7.685, 8.693], [4.846, 8.746, 6.364], [6.202, 2.205, 7.623], [6.778, 5.261, 6.824], [6.796, 0.575, 11.361], [9.443, 6.507, 6.979], [10.147, 1.328, 10.231], [5.296, 0.485, 10.742], [1.699, 2.822, 7.815], [9.465, 6.393, 8.61], [7.808, 2.2, 5.572], [1.11, 8.289, 11.309], [5.835, 6.267, 10.639], [3.26, 8.761, 6.14], [0.02, 4.608, 10.546], [5.09, 1.649, 5.308], [9.194, 1.832, 6.349], [2.974, 1.57, 9.937], [3.653, 8.909, 12.376], [9.324, 9.931, 8.502], [8.302, 5.764, 10.988], [3.969, 6.852, 9.006], [2.619, 8.9, 7.618], [6.53, 4.688, 8.324], [9.324, 0.72, 12.766], [5.868, 3.076, 11.806], [3.077, 2.262, 8.451], [6.088, 8.315, 7.27], [6.265, 6.781, 6.78], [9.685, 6.028, 10.21], [3.269, 0.0, 12.192], [3.602, 1.123, 5.793], [4.32, 2.557, 12.009], [8.343, 5.433, 6.48], [1.749, 6.509, 7.98], [0.52, 9.75, 11.53], [4.766, 5.903, 14.346], [5.746, 3.326, 8.701], [9.02, 0.876, 9.178], [5.107, 7.498, 9.954], [5.972, 8.356, 8.903], [3.092, 10.142, 5.29], [4.138, 3.494, 8.551], [6.41, 7.902, 22.14], [0.142, 7.898, 25.686], [0.191, 9.649, 27.641], [3.687, 7.804, 22.026], [1.556, 9.647, 26.166], [9.191, 2.604, 23.708], [3.381, 0.793, 22.234], [6.805, 2.64, 26.185], [10.291, 7.918, 23.556], [5.394, 0.895, 25.696], [7.6, 2.701, 22.237], [3.977, 9.533, 23.859], [9.397, 4.392, 27.277], [7.258, 9.589, 20.299], [8.249, 9.645, 27.706], [10.281, 4.396, 23.536], [1.168, 7.828, 22.113], [7.917, 4.39, 25.898], [2.183, 5.948, 20.154], [6.805, 6.142, 26.184], [2.992, 9.645, 27.701], [8.251, 6.145, 27.706], [1.556, 2.646, 26.164], [9.208, 9.74, 23.785], [5.089, 7.825, 23.607], [5.109, 8.055, 19.258], [7.256, 8.919, 14.773], [6.808, 9.642, 26.18], [1.259, 9.744, 23.909], [6.484, 9.576, 24.09], [5.435, 2.641, 27.657], [5.39, 4.39, 25.698], [1.555, 6.147, 26.166], [2.671, 7.898, 25.882], [9.222, 6.166, 23.735], [7.92, 7.892, 25.893], [9.395, 7.894, 27.276], [5.113, 4.481, 23.637], [6.538, 6.104, 23.993], [5.391, 7.886, 25.698], [8.25, 2.64, 27.71], [9.397, 0.894, 27.275], [5.436, 6.139, 27.657], [2.558, 9.431, 22.339], [0.14, 4.396, 25.685], [4.968, 0.83, 23.618], [7.189, 6.615, 15.507], [8.912, 7.964, 22.039], [0.192, 2.647, 27.642], [2.563, 2.718, 22.267], [6.555, 2.836, 23.979], [4.138, 4.395, 27.279], [5.435, 9.643, 27.647], [2.427, 6.152, 22.338], [1.234, 6.129, 24.032], [2.674, 0.895, 25.88], [1.142, 1.707, 19.263], [4.139, 7.894, 27.279], [3.912, 6.118, 23.873], [7.513, 6.712, 20.027], [10.329, 0.958, 23.606], [2.67, 4.399, 25.882], [0.191, 6.145, 27.643], [7.643, 9.617, 22.38], [0.145, 0.9, 25.684], [4.14, 0.894, 27.277], [0.854, 1.416, 21.807], [1.294, 2.563, 24.034], [7.922, 0.893, 25.89], [7.775, 6.247, 22.19], [2.993, 2.646, 27.693], [2.993, 6.148, 27.698], [3.059, 1.923, 16.914], [3.6, 2.673, 20.368], [9.99, 4.47, 15.463], [3.793, 4.52, 21.938], [0.858, 0.358, 17.272], [8.932, 0.874, 21.811], [0.688, 3.737, 12.075], [7.211, 9.896, 12.377], [6.464, 2.679, 20.37], [1.469, 2.132, 17.342], [3.215, 7.972, 16.719], [1.247, 5.606, 18.713], [1.971, 9.703, 20.274], [10.156, 1.341, 20.303], [2.224, 8.186, 15.379], [4.932, 7.895, 16.181], [5.734, 7.262, 14.484], [2.063, 4.565, 12.518], [2.679, 6.46, 17.473], [10.173, 5.524, 19.28], [9.567, 8.016, 16.348], [9.182, 2.645, 19.865], [5.026, 4.772, 19.093], [2.864, 9.366, 17.836], [10.108, 3.804, 13.451], [9.383, 8.83, 13.697], [1.221, 4.357, 22.127], [9.938, 10.238, 19.416], [7.296, 10.405, 16.51], [0.297, 5.446, 16.644], [0.728, 7.9, 18.543], [5.04, 3.751, 20.428], [1.656, 3.898, 18.212], [5.694, 0.431, 16.494], [1.1, 1.929, 12.111], [6.425, 0.87, 22.295], [6.802, 8.198, 19.299], [8.125, 0.899, 17.603], [8.781, 4.41, 22.038], [0.606, 2.914, 15.903], [4.016, 2.707, 23.713], [1.147, 9.552, 18.742], [8.754, 7.592, 14.945], [6.258, 4.55, 21.924], [6.853, 1.909, 12.309], [7.305, 8.75, 17.603], [8.154, 0.6, 14.929], [8.528, 4.028, 16.119]]}, "structure_after_r2SCAN": {"cell_angstrom": [10.5, 10.5, 33.0], "elements": "O Si Si O O Si Si O O Si O O O O O O Si Si O O O O O Si O O O O O Si O O Si Si Si O O O O O Si O Si O O Si O Si O O O O O O Si Si Si O Si O Si O O O O O Si Si Si O O O O O O O Hf O O Hf Hf O Hf O Hf O O Hf O O O Hf O O Hf O Hf O O Hf O O O O Hf O O O Hf Hf O O O Hf O Hf O Hf O O O Hf O Hf O Hf O O O Hf O O Hf O O Hf O Hf O O O Hf O O O O Mo O O O Mo O O Mo Mo Mo O Mo O O Mo O O O O O O O O O O O Mo O O Mo O O O O Mo O O O O Mo Mo O O O O O", "tags": "011101101001001000001100111100000101100011010011010001100011010011011000122121121211212112122221111211222212211222212111211221121211122122112122111111111111111111111111111111111111111111111111", "positions_angstrom": [[3.617, 1.126, 7.424], [10.435, 0.791, 11.727], [8.165, 10.241, 13.563], [7.618, 0.698, 9.935], [2.63, 7.328, 5.597], [6.886, 5.883, 11.794], [3.871, 1.157, 11.22], [6.095, 4.151, 5.834], [6.919, 6.974, 12.978], [1.507, 3.139, 6.22], [9.418, 0.23, 6.051], [1.886, 8.364, 9.919], [2.141, 4.634, 5.981], [0.182, 6.115, 6.043], [6.128, 3.121, 10.214], [10.441, 2.784, 5.887], [6.279, 2.517, 6.024], [1.749, 6.162, 6.373], [7.219, 9.412, 6.902], [8.988, 1.961, 7.974], [4.594, 8.501, 13.6], [9.69, 6.311, 14.261], [2.459, 2.173, 5.323], [8.832, 9.543, 7.003], [6.342, 4.479, 12.417], [4.437, 8.454, 11.052], [10.428, 7.215, 11.068], [2.195, 8.088, 12.445], [9.32, 8.074, 6.607], [2.61, 7.685, 8.693], [4.846, 8.746, 6.364], [6.202, 2.205, 7.623], [6.778, 5.261, 6.824], [6.746, 0.586, 11.271], [9.443, 6.507, 6.979], [10.089, 1.356, 10.244], [5.244, 0.494, 10.669], [1.699, 2.822, 7.815], [9.465, 6.393, 8.61], [7.808, 2.2, 5.572], [1.067, 8.343, 11.294], [5.831, 6.287, 10.657], [3.26, 8.761, 6.14], [0.031, 4.66, 10.546], [5.09, 1.649, 5.308], [9.194, 1.832, 6.349], [2.935, 1.586, 9.94], [3.621, 8.901, 12.372], [9.324, 9.931, 8.502], [8.289, 5.775, 10.998], [3.969, 6.852, 9.006], [2.619, 8.9, 7.618], [6.53, 4.688, 8.324], [9.246, 0.827, 12.777], [5.848, 3.084, 11.801], [3.077, 2.262, 8.451], [6.088, 8.315, 7.27], [6.265, 6.781, 6.78], [9.663, 6.056, 10.215], [3.267, -0.002, 12.197], [3.602, 1.123, 5.793], [4.318, 2.53, 12.017], [8.343, 5.433, 6.48], [1.749, 6.509, 7.98], [0.475, 9.803, 11.542], [4.835, 5.851, 14.394], [5.746, 3.326, 8.701], [9.003, 0.875, 9.168], [5.101, 7.504, 9.957], [5.972, 8.356, 8.903], [3.092, 10.142, 5.29], [4.138, 3.494, 8.551], [5.806, 8.842, 22.168], [-0.518, 8.856, 25.753], [-0.469, 10.607, 27.708], [3.083, 8.788, 22.107], [0.897, 10.605, 26.233], [8.554, 3.537, 23.772], [2.822, 1.743, 22.306], [6.146, 3.598, 26.251], [9.679, 8.872, 23.618], [4.735, 1.853, 25.763], [7.001, 3.642, 22.326], [3.362, 10.503, 23.954], [8.738, 5.349, 27.343], [6.84, 10.368, 20.208], [7.59, 10.603, 27.773], [9.7, 5.327, 23.595], [0.564, 8.789, 22.187], [7.257, 5.348, 25.964], [1.741, 7.001, 20.203], [6.146, 7.099, 26.251], [2.333, 10.603, 27.767], [7.592, 7.102, 27.773], [0.897, 3.604, 26.23], [8.574, 10.718, 23.756], [4.477, 8.799, 23.665], [4.834, 8.891, 18.78], [7.184, 9.05, 14.724], [6.149, 10.6, 26.246], [0.615, 10.688, 24.006], [5.869, 10.525, 24.117], [4.776, 3.598, 27.723], [4.73, 5.348, 25.765], [0.896, 7.105, 26.232], [2.012, 8.855, 25.949], [8.603, 7.1, 23.839], [7.26, 8.85, 25.959], [8.736, 8.851, 27.343], [4.457, 5.429, 23.718], [5.899, 7.067, 24.069], [4.732, 8.844, 25.764], [7.59, 3.598, 27.776], [8.738, 1.852, 27.342], [4.777, 7.097, 27.724], [1.944, 10.415, 22.451], [-0.52, 5.354, 25.751], [4.38, 1.799, 23.675], [7.266, 6.73, 15.519], [8.303, 8.867, 22.111], [-0.467, 3.604, 27.708], [1.945, 3.636, 22.284], [5.888, 3.737, 24.043], [3.479, 5.352, 27.345], [4.775, 10.601, 27.714], [1.832, 7.116, 22.415], [0.597, 7.075, 24.085], [2.014, 1.853, 25.947], [0.728, 2.85, 19.511], [3.479, 8.851, 27.345], [3.28, 7.081, 23.945], [6.998, 7.489, 20.104], [9.727, 1.92, 23.649], [2.01, 5.357, 25.949], [-0.468, 7.102, 27.709], [7.028, 10.547, 22.394], [-0.515, 1.858, 25.751], [3.48, 1.851, 27.343], [0.271, 2.283, 21.888], [0.649, 3.55, 24.082], [7.263, 1.851, 25.956], [7.179, 7.158, 22.353], [2.334, 3.604, 27.76], [2.333, 7.106, 27.764], [3.167, 2.676, 17.831], [3.142, 3.592, 20.476], [10.272, 4.904, 15.469], [3.207, 5.494, 21.975], [0.803, 1.295, 17.499], [8.324, 1.894, 21.748], [0.878, 3.802, 11.976], [7.166, 9.91, 12.282], [5.976, 3.708, 20.417], [1.539, 3.079, 17.823], [3.565, 8.8, 16.918], [0.948, 6.649, 18.689], [1.529, 10.692, 20.378], [9.561, 2.176, 20.27], [2.822, 9.325, 15.515], [5.035, 7.897, 16.185], [5.712, 7.265, 14.529], [2.416, 4.457, 12.039], [2.509, 7.518, 17.462], [9.858, 6.369, 19.144], [9.514, 8.263, 16.312], [8.633, 3.317, 19.468], [4.457, 5.746, 19.161], [2.721, 10.127, 18.096], [10.633, 4.158, 13.518], [9.306, 9.025, 13.694], [0.637, 5.322, 22.165], [9.636, 11.173, 19.352], [6.901, 10.626, 16.33], [0.309, 6.085, 16.624], [0.46, 8.764, 18.488], [4.516, 4.735, 20.507], [1.618, 4.953, 18.342], [5.153, 0.046, 16.276], [1.071, 1.96, 12.107], [5.831, 1.798, 22.303], [6.519, 8.942, 19.246], [7.278, 1.422, 17.368], [8.205, 5.344, 22.093], [1.06, 3.618, 16.086], [3.364, 3.671, 23.759], [1.073, 10.388, 18.716], [8.736, 7.751, 14.925], [5.666, 5.496, 22.038], [6.832, 1.896, 12.246], [7.334, 9.171, 17.612], [7.797, 0.808, 14.792], [8.842, 4.283, 16.067]]}, "run_times": ["melt and quench of 2 cells with the learned potential PET-MAD, 64 runs (192 atoms): 2,609 to 7,186 s each on 4 vCPUs (AMD EPYC, Intel Xeon).", "r²SCAN relaxation, 127 runs (192 atoms): 134 to 1,825 s each on 16 vCPUs (AMD EPYC, Intel Xeon).", "HSE06 single point, 4 runs (192 atoms): 673 to 874 s each on 16 vCPUs (AMD EPYC)."]}